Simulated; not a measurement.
{"formula": "W3Mo4Cr", "space_group": "P4/mmm", "property": "Bader charges", "method": {"name": "r²SCAN, with Bader's analysis of the density", "program": "our DFT code", "known_error": "In our tests on over 100 crystals, our DFT code's and VASP's mean charges of an element differed by 0.01 e in the median, and by about 0.3 e at most, in perchlorates, where our DFT code's match a calculation with all the electrons."}, "notes": ["Sites are numbered by element in the order of the structure's list, and are given only where an element's atoms differ by 0.05 e or more.", "A Bader charge is not an oxidation state: in a salt it's usually smaller, and in an alloy it also counts how the atoms share the space.", "Our own script averages the atoms' charges, and gives any maximum of the density on a bond between two like atoms of a non-metal or metalloid to those atoms.", "Electrons between the atoms, as in an electride, count as an atom's unless the density has a maximum there.", "The values leave out spin–orbit coupling.", "The remaining notes are on the crystal's structure and ground state.", "r²SCAN puts the magnetic metals Cr, Fe and Co too low in energy beside many of their compounds, so one that has been made can seem unstable, most of all where that element is among its competing phases.", "r²SCAN can give a metal moments that are too large, or that the real one lacks, and can choose the wrong order."], "caution": "The crystal's structure or ground state is in some doubt; see the notes after the results.", "values": {"mean_charges_e": {"W": -0.09, "Mo": 0.01, "Cr": 0.24}, "charges_of_unlike_sites_e": {"Mo1": 0.07, "Mo2": -0.05}, "mean_basin_volumes_Å3": {"W": 16.4, "Mo": 15.3, "Cr": 11.9}}, "structure": {"cell": {"a": 3.13, "c": 12.48}, "sites": [["W", "1a", 0, 0, 0], ["W", "2g", 0, 0, 0.255], ["Mo", "2h", 0.5, 0.5, 0.1272], ["Mo", "2h", 0.5, 0.5, 0.3812], ["Cr", "1b", 0, 0, 0.5]], "relaxed_in": "r²SCAN", "starting_structure": "a calculated one from the Alexandria database"}, "ground_state": {"method": "r²SCAN", "program": "our DFT code", "energy_above_hull_meV_per_atom": 74, "magnetic_order": "ferromagnetic", "kind_of_order_is_decided_in_this_method": false}, "notes_on_the_results": {"notes": ["The remaining notes are on the crystal's structure and ground state.", "The magnetic order is undecided, since the lowest states are too close to rank with confidence."]}, "run_times": {"this_property": ["Our DFT code, r²SCAN single point with Bader charges (8 atoms, 726 k-points, spin-polarised): 1.8 min on 4 vCPUs (AMD EPYC)."]}}